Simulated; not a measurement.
{"formula": "PdP3", "space_group": "Im-3", "property": "Bader charges", "method": {"name": "r²SCAN, with Bader's analysis of the density", "program": "our DFT code", "known_error": "In our tests on over 100 crystals, our DFT code's and VASP's mean charges of an element differed by 0.01 e in the median, and by about 0.3 e at most, in perchlorates, where our DFT code's match a calculation with all the electrons."}, "notes": ["A Bader charge is not an oxidation state: in a salt it's usually smaller, and in an alloy it also counts how the atoms share the space.", "Our own script averages the atoms' charges, and gives any maximum of the density on a bond between two like atoms of a non-metal or metalloid to those atoms.", "Electrons between the atoms, as in an electride, count as an atom's unless the density has a maximum there."], "structure": {"cell": {"a": 8.181}, "sites": [["Pd", "8c", 0.25, 0.25, 0.25], ["P", "24g", 0, 0.1346, 0.3638]], "relaxed_in": "r²SCAN", "starting_structure": "a calculated one from the Materials Project"}, "values": {"mean_charges_e": {"Pd": 0.03, "P": -0.01}, "mean_basin_volumes_Å3": {"Pd": 16.7, "P": 17.0}}, "ground_state": {"method": "r²SCAN", "program": "our DFT code", "energy_above_hull_meV_per_atom": 81, "magnetic_order": "none"}, "run_times": {"this_property": ["Our DFT code, r²SCAN single point with Bader charges (16 atoms, 7×7×7 k-mesh): 19 s on 4 vCPUs (AMD EPYC)."]}}